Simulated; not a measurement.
{"formula": "CoIrTe4", "space_group": "P2/m", "property": "relaxed structure and formation energy", "method": {"name": "r²SCAN+rVV10", "program": "dft", "known_error": "On layered crystals in our tests, it missed measured formation enthalpies by 0.08 eV per atom and volumes by 1.9% on average. Its competing phases and elements may have used any of our builds. Put on one zero, their energies agreed within 0.13 meV per atom in nine of ten, but about one magnetic run in fifty ended in another state."}, "notes": ["A learned potential took the relaxation's first steps, and DFT finished it. No distortion of lower symmetry was looked for, except any that an order of spins or orbitals brings, so the crystal may be unstable against one.", "The values with spin–orbit coupling rest on a further run, with no atom moved. All the others leave it out.", "The hull is built from a list of measured and predicted phases of these elements, in the same method. Most of those were relaxed by a learned potential and then loosely by DFT, which in a few left the potential's cell as it was.", "In our tests the cohesive energies of 22 transition metals missed by 0.4 eV per atom on average, and a compound carries its elements' errors in proportion.", "The states at the Fermi level are averaged over about 0.1 eV.", "A label such as Te1 counts that element's sites, in the structure's order.", "The formation energy is relative to ferromagnetic fcc Co (lower in r²SCAN+rVV10 than its usual form), fcc Ir and trigonal Te.", "Our list of phases has no other structure of this formula, so none was compared."], "values": {"formation_energy_eV_per_atom": -0.225, "energy_above_hull_meV_per_atom": 41, "cohesive_energy_eV_per_atom": 3.99, "band_gap_eV": 0.0, "states_at_fermi_level_per_eV_per_atom": 0.51, "unenhanced_sommerfeld_coefficient_mJ_per_K2_per_mol_of_atoms": 1.21, "density_g_per_cm3": 8.97, "volume_Å3_per_atom": 23.49, "magnetic_order": "none", "formation_energy_with_spin_orbit_eV_per_atom": -0.225, "band_gap_with_spin_orbit_eV": 0.0, "states_at_fermi_level_with_spin_orbit_per_eV_per_atom": 0.51, "dimensions_of_bonding": 2, "is_polar": false, "nearest_neighbours_Å": {"Co–Te": 2.55, "Ir–Te": 2.64}, "neighbours": {"Co": "6 Te (4 at 2.55 and 2 at 2.56 Å) [CoTe₆ octahedron, angles 82 to 98°]", "Ir": "6 Te at 2.64 Å [IrTe₆ octahedron, angles 83 to 97°]", "Te1": "1 Co at 2.56 Å and 2 Ir at 2.64 Å", "Te2": "2 Co at 2.55 Å and 1 Ir at 2.64 Å"}, "shortest_distances_of_other_pairs_Å": {"Co–Ir": 3.84, "Co–Co": 3.86, "Ir–Ir": 3.86}, "lowest_mixture_of_other_formulas": [{"formula": "CoTe2", "space_group": "Pnnm", "share_of_atoms": 0.5, "formation_energy_eV_per_atom": -0.192, "structure_is_from": "the Materials Project"}, {"formula": "IrTe2", "space_group": "C2/m", "share_of_atoms": 0.5, "formation_energy_eV_per_atom": -0.341, "structure_is_from": "the Materials Project"}], "energy_above_that_mixture_meV_per_atom": 41}, "structure": {"cell": {"a": 5.494, "b": 3.856, "c": 6.653, "beta": 90.17}, "sites": [["Co", "1a", 0, 0, 0], ["Ir", "1f", 0, 0.5, 0.5], ["Te", "2m", 0.2513, 0, 0.6763], ["Te", "2n", 0.2389, 0.5, 0.1563]], "relaxed_in": "r²SCAN+rVV10", "before_relaxation": {"source": "a calculated one from the Alexandria database", "space_group": "P2/m", "cell": {"a": 5.565, "b": 3.892, "c": 6.724, "beta": 90.03}, "sites": [["Co", "1a", 0, 0, 0], ["Ir", "1f", 0, 0.5, 0.5], ["Te", "2m", 0.2484, 0, 0.6768], ["Te", "2n", 0.2361, 0.5, 0.1552]]}}, "notes_on_the_results": {"notes": ["Through its 6 Te, Co shares edges with 2 Co and 4 Ir. Through its 6 Te, Ir shares edges with 4 Co and 2 Ir.", "The strongest bonds, judged by their lengths, form layers, and the shortest contact between those is Te–Te at 3.55 Å.", "No lower state came from starting with parallel or opposed spins."]}, "run_times": {"relaxation_and_ground_state": ["The learned potential PET-OMat, first guess at the structure, which DFT may not use (6 atoms): 9 s on 4 vCPUs (AMD EPYC).", "r²SCAN+rVV10 single point, 10 runs (6 atoms): from 10 s (224 k-points, light settings) to 23 s (200 k-points, spin-polarised, light settings) on 4 vCPUs (AMD EPYC), summing to 2.8 min.", "r²SCAN+rVV10 single point, 8 runs (spin-polarised, light settings): from 10 s (6 atoms, 216 k-points) to 17 s (12 atoms, 100 k-points) on 16 vCPUs (AMD EPYC), summing to 1.9 min.", "r²SCAN+rVV10 relaxation, 2 runs (6 atoms): 14 s (280 k-points, 8 steps) and 19 s (630 k-points, 6 steps) on 16 vCPUs (AMD EPYC).", "r²SCAN+rVV10 single point with band energies (6 atoms, 300 k-points, bands at 427 k-points): 16 s on 16 vCPUs (AMD EPYC).", "r²SCAN+rVV10 single point with density of states (6 atoms, 144 k-points, 1,152-point k-mesh for the density of states): 12 s on 16 vCPUs (AMD EPYC).", "r²SCAN+rVV10+SOC single point with density of states (6 atoms, 144 k-points, 1,152-point k-mesh for the density of states): 29 s on 16 vCPUs (AMD EPYC).", "Together these used 66 vCPU-minutes."]}}